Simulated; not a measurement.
{"formula": "PbTi2O5", "space_group": "Pmmn", "property": "phonon spectrum", "method": {"name": "harmonic phonons by finite displacements in r²SCAN", "program": "The DFT code for the forces and phonopy 4.13 for the interpolation, with our own scripts for the force constants and sums", "known_error": "In our tests of r²SCAN on insulators without moments, the highest optical frequency at Γ, without any longitudinal shift, was typically 1.3% from the measured one (91 crystals) and the entropy at 298 K 1.2% (62), with nine in ten within about 6 and 4%, but one soft polar mode was 30% too low."}, "notes": ["The force constants are from frozen waves at 10 distinct wavevectors, on a superlattice that is at least 12 Å across.", "The LO–TO splitting is from Born charges and ε∞ found by perturbation theory with r²SCAN.", "The optical frequencies at Γ are without the shift of the longitudinal modes.", "The sums over the modes are given whether or not the crystal survives to each temperature, and leave out anharmonicity and thermal expansion.", "An instability between the calculated wavevectors could be missed, as could a weak one to a uniform strain.", "The Debye temperature is that of a Debye spectrum with the same mean frequency, and can lie far from the usual one, which rests on the sound waves.", "The dispersion's lines are in the reciprocal axes of the conventional cell, and run from Γ up to the wave that doubles the primitive cell. A point with * is interpolated, which is least sure for the lowest branches, and can make a real mode imaginary. At ζ = 0 the longitudinal modes have their shift for that direction.", "Wavevectors q are in the reciprocal axes of the conventional cell.", "The vibrations are calculated without spin–orbit coupling, which can shift them with such heavy atoms.", "The remaining notes are on the crystal's structure and ground state.", "The gap in r²SCAN is typically 20 to 30% too narrow, by our tests."], "caution": "Some of these results are doubtful; see the notes after them.", "structure": {"origin_choice": 2, "cell": {"a": 3.744, "b": 11.586, "c": 5.071}, "sites": [["Pb", "2a", 0.25, 0.25, 0.1214], ["Ti", "4e", 0.25, 0.5954, 0.3965], ["O", "2b", 0.25, 0.75, 0.5317], ["O", "4e", 0.25, 0.0744, 0.4881], ["O", "4e", 0.25, 0.6158, 0.0637]], "relaxed_in": "r²SCAN", "starting_structure": "a calculated one, made by putting other elements into a structure from the Materials Project or the Crystallography Open Database and relaxing it with the learned potential PET-OMat"}, "values": {"has_imaginary_modes": null, "highest_frequency_cm-1": 950, "optical_frequencies_at_gamma_cm-1": [33, 48, 52, 70, 97, 116, 117, 123, 149, 156, 160, 192, 211, 232, 232, 238, 257, 257, 270, 280, 292, 297, 298, 300, 304, 331, 352, 377, 400, 431, 439, 470, 476, 488, 510, 515, 612, 615, 640, 657, 682, 811, 844, 865, 870], "highest_longitudinal_frequency_at_gamma_cm-1": 950, "frequencies_at_zone_boundary_cm-1": {"q = (0, 0, 1/2)": [8, 32, 34, 52, 73, 82, 85, 103, 108, 114, 132, 135, 136, 157, 184, 192, 194, 200, 244, 247, 252, 262, 272, 280, 291, 300, 317, 317, 337, 382, 383, 413, 426, 449, 450, 476, 488, 500, 520, 574, 611, 615, 639, 669, 838, 891, 913, 946], "q = (0, 1/2, 0)": [31, 31, 32, 32, 61, 61, 84, 84, 117, 117, 134, 134, 172, 172, 179, 179, 244, 244, 250, 250, 252, 252, 288, 288, 298, 298, 302, 302, 356, 356, 385, 385, 456, 456, 482, 482, 513, 513, 614, 614, 628, 628, 686, 686, 848, 848, 868, 868], "q = (0, 1/2, 1/2)": [33, 33, 42, 42, 76, 76, 103, 103, 118, 118, 120, 120, 155, 155, 169, 169, 220, 220, 222, 222, 256, 256, 275, 275, 304, 304, 317, 317, 359, 359, 390, 390, 441, 441, 482, 482, 510, 510, 519, 519, 613, 613, 658, 658, 858, 858, 936, 936], "q = (1/2, 0, 0)": [47, 47, 70, 70, 98, 98, 98, 98, 144, 144, 175, 175, 179, 179, 219, 219, 243, 243, 266, 266, 272, 272, 307, 307, 321, 321, 363, 363, 387, 387, 391, 391, 426, 426, 458, 458, 520, 520, 532, 532, 683, 683, 727, 727, 828, 828, 834, 834], "q = (1/2, 1/2, 0)": [47, 47, 70, 70, 91, 91, 103, 103, 146, 146, 169, 169, 181, 181, 220, 220, 240, 240, 264, 264, 300, 300, 313, 313, 313, 313, 340, 340, 381, 381, 398, 398, 420, 420, 482, 482, 498, 498, 541, 541, 683, 683, 727, 727, 828, 828, 834, 834], "q = (1/2, 1/2, 1/2)": [50, 50, 69, 69, 82, 82, 123, 123, 131, 131, 159, 159, 162, 162, 219, 219, 228, 228, 237, 237, 284, 284, 303, 303, 340, 340, 366, 366, 374, 374, 396, 396, 418, 418, 480, 480, 482, 482, 536, 536, 671, 671, 705, 705, 848, 848, 860, 860], "q = (1/2, 0, 1/2)": [50, 50, 69, 69, 81, 81, 121, 121, 132, 132, 160, 160, 167, 167, 220, 220, 226, 226, 239, 239, 262, 262, 317, 317, 349, 349, 355, 355, 388, 388, 388, 388, 424, 424, 458, 458, 501, 501, 531, 531, 671, 671, 705, 705, 848, 848, 860, 860]}, "dispersion_cm-1": {"(ζ, 0, 0)": {"ζ = 0": [0, 0, 0, 33, 52, 70, 95, 97, 116, 117, 123, 149, 156, 160, 192, 211, 232, 236, 238, 257, 257, 270, 280, 292, 298, 300, 304, 331, 352, 353, 377, 400, 431, 439, 470, 475, 510, 515, 612, 615, 640, 657, 682, 710, 811, 844, 865, 870], "ζ = 1/4*": [51, 54, 55, 63, 78, 83, 114, 117, 126, 133, 138, 141, 183, 188, 203, 219, 232, 243, 248, 254, 258, 269, 272, 288, 325, 338, 341, 344, 359, 374, 378, 400, 425, 435, 445, 451, 510, 525, 541, 554, 699, 703, 708, 714, 818, 825, 851, 860], "ζ = 1/2": [47, 47, 70, 70, 98, 98, 98, 98, 144, 144, 175, 175, 179, 179, 219, 219, 243, 243, 266, 266, 272, 272, 307, 307, 321, 321, 363, 363, 387, 387, 391, 391, 426, 426, 458, 458, 520, 520, 532, 532, 683, 683, 727, 727, 828, 828, 834, 834]}, "(0, ζ, 0)": {"ζ = 0": [0, 0, 0, 33, 48, 52, 70, 109, 116, 123, 126, 149, 156, 160, 192, 211, 232, 233, 241, 257, 257, 270, 280, 292, 297, 298, 300, 304, 331, 352, 393, 400, 439, 470, 475, 489, 510, 515, 612, 615, 615, 640, 682, 690, 844, 854, 865, 870], "ζ = 1/4*": [17, 24, 33, 33, 50, 58, 69, 110, 113, 117, 125, 150, 156, 168, 188, 195, 236, 241, 243, 253, 256, 262, 283, 291, 297, 299, 299, 305, 337, 364, 378, 401, 444, 466, 477, 487, 511, 514, 612, 615, 619, 637, 683, 689, 845, 852, 866, 869], "ζ = 1/2": [31, 31, 32, 32, 61, 61, 84, 84, 117, 117, 134, 134, 172, 172, 179, 179, 244, 244, 250, 250, 252, 252, 288, 288, 298, 298, 302, 302, 356, 356, 385, 385, 456, 456, 482, 482, 513, 513, 614, 614, 628, 628, 686, 686, 848, 848, 868, 868]}, "(0, 0, ζ)": {"ζ = 0": [0, 0, 0, 33, 48, 52, 70, 97, 117, 123, 149, 156, 159, 160, 192, 211, 232, 233, 238, 257, 257, 272, 280, 292, 297, 298, 300, 304, 337, 352, 377, 400, 431, 439, 475, 489, 510, 511, 515, 612, 615, 641, 657, 682, 811, 865, 870, 950], "ζ = 1/4*": [26, 37, 38, 44, 49, 59, 64, 92, 117, 129, 135, 146, 147, 166, 194, 199, 210, 212, 246, 254, 258, 263, 274, 287, 296, 297, 299, 316, 341, 358, 383, 406, 429, 440, 476, 486, 490, 503, 521, 598, 611, 616, 647, 670, 829, 882, 895, 947], "ζ = 1/2": [8, 32, 34, 52, 73, 82, 85, 103, 108, 114, 132, 135, 136, 157, 184, 192, 194, 200, 244, 247, 252, 262, 272, 280, 291, 300, 317, 317, 337, 382, 383, 413, 426, 449, 450, 476, 488, 500, 520, 574, 611, 615, 639, 669, 838, 891, 913, 946]}}, "density_of_states": {"bin_width_cm-1": 50, "percent_of_modes": [4, 10, 9, 8, 10, 9, 8, 8, 5, 6, 5, 1, 2, 5, 2, 0, 4, 4, 1]}, "mean_frequency_cm-1": 350, "mean_frequency_by_element_cm-1": {"Pb": 69, "Ti": 348, "O": 407}, "debye_temperature_of_the_mean_frequency_K": 672, "widest_gap_cm-1": 84, "branch_groups": [{"branches": 44, "range_cm-1": [0, 727], "kinetic_energy_percent": {"O": 61, "Ti": 25, "Pb": 14}}, {"branches": 4, "range_cm-1": [811, 950], "kinetic_energy_percent": {"O": 77, "Ti": 23}}], "zero_point_energy_meV_per_atom": 65.1, "vibrational_free_energy_meV_per_atom": {"50 K": 65, "100 K": 62, "200 K": 51, "298 K": 32, "600 K": -63, "1000 K": -245}, "vibrational_entropy_J_per_K_mol_atoms": {"50 K": 2.5, "100 K": 6.8, "200 K": 15.3, "298 K": 22.2, "600 K": 37.2, "1000 K": 49.3}, "isochoric_heat_capacity_J_per_K_mol_atoms": {"50 K": 4.1, "100 K": 8.9, "200 K": 15.6, "298 K": 19.2, "600 K": 23.1, "1000 K": 24.2}, "isochoric_specific_heat_at_298_K_J_per_g_K": 0.4, "mean_on_site_force_constant_N_per_m": {"Pb": 83, "Ti": 468, "O": 204}, "rms_displacement_along_one_axis_at_298_K_Å": null, "rms_displacement_along_one_axis_at_0_K_Å": null, "rms_displacement_by_axis_at_298_K_Å": null}, "ground_state": {"method": "r²SCAN", "program": "dft", "energy_above_hull_meV_per_atom": 39, "magnetic_order": "none"}, "notes_on_the_results": {"notes": ["The mode of 8 cm⁻¹ at q = (0, 0, 1/2) is within the calculation's noise of zero, and so might be imaginary.", "The zone's boundary is listed only where a wave doubles the cell. The softest mode there has 61% of its kinetic energy on Pb, 22% on Ti and 17% on O.", "A mode at Γ or on the zone's boundary is too soft, beside the calculation's noise, to be sure of its frequency or that it's real, so the displacements are unsettled and may be far off, and the sums at 50 to 200 K are less sure than the rest."]}, "run_times": {"this_property": ["r²SCAN single point (16 atoms, 128 k-points): 19 s on 4 vCPUs (AMD EPYC).", "r²SCAN single point, 91 runs: from 12 s (16 atoms, 128 k-points) to 69 s (64 atoms, 32 k-points) on 16 vCPUs (AMD EPYC), summing to 52 min.", "r²SCAN DFPT permittivity and Born charges with their ground state (16 atoms, 72 k-points, further k-points of its own for the field's response): 16 s on 16 vCPUs (AMD EPYC).", "phonopy, phonon spectrum and thermal properties from given force constants (16 atoms): 3 s on 4 vCPUs (AMD EPYC).", "phonopy, phonon density of states from given force constants (16 atoms): 2 s on 4 vCPUs (AMD EPYC).", "phonopy, phonon dispersion from given force constants (16 atoms): 2 s on 4 vCPUs (AMD EPYC).", "Together these used 14 vCPU-hours."]}}